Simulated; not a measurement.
{"material": "I4/mmm Mn₂Au(103) on Pnma PtSi(101)", "family": "joints between two conductors", "design": {"substrate": "PtSi", "film": "Mn2Au", "fit": 1}, "method": "One abrupt interface between two stoichiometric slabs in vacuum, at 0 K, with the film strained to the substrate. Indices are on the axes of each space group's standard setting. Each crystal was relaxed beforehand in r²SCAN+rVV10 in VASP. The learned potential PET-MAD ranked its faces and endings, and with D3 chose the arrangement, and but for magnetic metals and some other magnets set the film's thinning and inner displacements and each slab's far face, which DFT holds as they are. r²SCAN+rVV10 in our DFT code (PAW, 480 eV, dipole correction) relaxed up to 6 Å on each side of the interface, and the same atoms of each slab alone, for up to three pairs of endings. The values are those of the pair with the highest work of separation less the cost of its two cuts, which is the potential's less what the bare slabs gain in DFT.", "check_against_measurements": {"summary": "The works were compared with published values for 30 pairs. The 6 pairs of solid elements, whose values rest on estimated surface energies, were 0.27 J/m² off (root mean square), but the 24 of a metal on a carbide, nitride or boride, mostly measured as liquid drops and then raised by 28% (the median by which the solid metals' calculated surface energies exceed their liquids' measured surface tensions), were 1.3 J/m² too high on average, and their differences hardly beat predicting none (1.15 against 1.26 J/m²). The work functions of 41 faces, nearly all of elements, were 0.31 eV off, and 0.11 eV too low on average. Works between other compounds, and the distance, are unchecked. About a fifth of the library was added after this comparison: most of its magnets, ordered alloys and semimetals, every crystal of over 24 atoms, and those with Pr, Nd or a noble gas.", "properties": {"work of separation": {"bar": "missed, with an error in a change of 1.18 J/m², against a bar of 0.45 and 1.44 for predicting no change", "least_change_taken_as_resolved": "1.45 J/m²"}, "contact potential": {"bar": "missed, with an error in a change of 0.41 eV, against a bar of 0.30 and 0.82 for predicting no change", "least_change_taken_as_resolved": "0.45 eV"}}}, "warnings": ["r²SCAN often makes a magnetic metal's moments too large, as it may Mn₂Au's.", "Nothing tests how far the two crystals would react in time, or whether this interface could be grown. Other faces, endings or oxygen contents can give very different values."], "substrate": {"formula": "PtSi", "space_group": "Pnma", "lattice_lengths_A": [5.611, 3.606, 5.932], "face": "(101)", "cells_in_the_ending": 1, "outer_planes_before_relaxing": "Pt₂Si, Si at 0.9 Å, Si at 1.7 Å, Pt₂Si at 2.5 Å", "on_the_relaxed_bare_face": "each element's outermost atom lies at a depth of 0.0 Å for Si and 0.1 Å for Pt", "bare_work_function_eV": 5.13}, "film": {"formula": "Mn2Au", "space_group": "I4/mmm", "lattice_lengths_A": [3.306, 3.306, 8.453], "face": "(103)", "cells_in_the_ending": 1, "outer_planes_before_relaxing": "Mn₂Au, Mn₂Au at 2.2 Å", "on_the_relaxed_bare_face": "each element's outermost atom lies at a depth of 0.0 Å for Mn and 0.1 Å for Au", "space_group_note": "The group is that without the spins. The cell was relaxed in a magnetic order of lower symmetry.", "note": "The lattice lengths are the unstrained crystal's, and the bare levels the strained film's.", "bare_work_function_eV": 4.39}, "fit": "4 cells of Mn₂Au(103) on 3 of PtSi(101), with [33-1] along [10-1], in 88.3 Å² and 144 atoms; the film is strained by +3.0% and −0.5% in the plane and −1.4% along its normal", "values": {"work_of_separation_J_per_m2": 3.09, "shortest_distance_across_A": 2.53, "contact_potential_eV": -0.74}, "standard_errors": {}, "definitions": {"work_of_separation_J_per_m2": "The energy to part the interface into two relaxed slabs, with the film still strained.", "shortest_distance_across_A": "The shortest distance between an atom of the substrate and one of the film.", "contact_potential_eV": "The film's work function less the substrate's, on the bare faces that join."}, "search": ["the learned potential PET-MAD, with D3's dispersion, relaxed 32 placings, and has a work of separation of 3.69 J/m² for this one", "PtSi ends, before relaxing and in one cell of its face, in Pt₂Si, Si at 0.9 Å, Si at 1.7 Å, Pt₂Si at 2.5 Å", "Mn₂Au ends, before relaxing and in one cell of its face, in Mn₂Au, Mn₂Au at 2.2 Å", "the potential has no spin, and was given V in place of Mn", "in the search, magnetic Mn₂Au kept its bulk's structure throughout"], "other_endings": [], "bonding": "shortest distance across 2.53 Å (Au–Si, the film's atom first); contacts within 1.17 times their covalent radii and 0.7 Å of both atoms' shortest: Au–Si 3.4 per nm² at 2.53–2.80 Å, Mn–Pt 11.3 per nm² at 2.55–3.09 Å, Mn–Si 7.9 per nm² at 2.61–2.92 Å, Au–Pt 6.8 per nm² at 2.75–3.12 Å", "magnetism": ["bulk Mn₂Au is antiferromagnetic, with 4.0 µB on Mn, which came lowest from 8 collinear starts in VASP's r²SCAN before it was relaxed, by 216 meV for each magnetic atom; longer and non-collinear orders weren't tried, and the real crystal's may differ", "in our DFT code's spheres, which differ from VASP's, its magnetic atoms nearest the interface have 3.9 to 4.0 µB on Mn, against 4.2 to 4.3 µB on Mn at the bare face; inside the slab they have 4.0 µB on Mn", "Mn₂Au's cells are counted as magnetic ones, and its slab's moments needn't cancel", "with spins started as in the bulk, the joined cell has 0.1 µB, and its parts 0.0"], "moments_of_the_structures_atoms_bohr_magnetons": [-0.0, -0.0, 0.0, 0.0, -0.0, 0.0, 0.0, 0.0, -0.0, 0.0, -0.0, 0.0, 0.0, -0.0, 0.0, 0.0, -0.0, -0.01, -0.0, -0.0, 0.0, -0.02, 0.03, 0.0, 0.0, -0.0, -0.0, -0.0, 0.0, 0.0, -0.0, -0.0, -0.0, -0.0, 0.0, 0.0, -0.0, 0.0, 0.0, -0.0, -0.01, 0.01, -0.0, 0.0, -0.01, -0.0, -0.03, -0.03, 0.0, 0.0, 0.0, 0.0, -0.0, -0.0, -0.0, 0.0, -0.0, -0.0, 0.0, -0.0, -0.0, 0.0, -0.0, 0.0, 0.01, 0.0, -0.0, -0.0, -0.02, -0.0, -0.03, 0.04, 4.23, -0.02, -4.15, 3.99, -0.0, -3.97, 3.99, -0.0, -3.97, 3.99, 0.0, -3.95, 3.96, -0.01, -4.04, 3.98, -0.0, -3.96, 4.23, -0.02, -4.15, 4.0, -0.0, -3.97, 3.99, -0.0, -3.99, 3.98, 0.0, -3.96, 3.94, -0.01, -4.02, 4.05, 0.02, -3.98, 4.23, -0.02, -4.15, 3.99, -0.0, -3.97, 3.99, -0.0, -3.99, 3.99, 0.0, -3.99, 3.95, -0.01, -4.03, 4.02, 0.0, -3.92, 4.23, -0.02, -4.15, 4.0, -0.0, -3.97, 3.98, -0.0, -3.98, 3.95, 0.0, -3.97, 3.96, -0.01, -3.99, 3.92, 0.01, -4.03], "structure": {"cell_A": [[0.0, 8.165, 0.0], [-10.818, 0.0, 0.0], [0.0, 0.0, 38.4]], "symbols": "Pt Pt Si Si Si Si Pt Pt Pt Pt Si Si Si Si Pt Pt Pt Pt Si Si Si Si Pt Pt Pt Pt Si Si Si Si Pt Pt Pt Pt Si Si Si Si Pt Pt Pt Pt Si Si Si Si Pt Pt Pt Pt Si Si Si Si Pt Pt Pt Pt Si Si Si Si Pt Pt Pt Pt Si Si Si Si Pt Pt Mn Au Mn Mn Au Mn Mn Au Mn Mn Au Mn Mn Au Mn Mn Au Mn Mn Au Mn Mn Au Mn Mn Au Mn Mn Au Mn Mn Au Mn Mn Au Mn Mn Au Mn Mn Au Mn Mn Au Mn Mn Au Mn Mn Au Mn Mn Au Mn Mn Au Mn Mn Au Mn Mn Au Mn Mn Au Mn Mn Au Mn Mn Au Mn", "substrate_atoms": 72, "positions_from_the_learned_potential_A": [[-4.51, 4.35, 7.66], [-6.31, 0.2, 7.69], [-6.31, 5.94, 7.56], [-6.31, 2.58, 8.22], [-4.51, 0.48, 9.13], [-4.5, 5.23, 9.8], [-4.51, 2.79, 10.06], [-6.3, 6.8, 10.08], [-4.5, 0.4, 11.58], [-6.32, 4.45, 11.64], [-6.31, 2.04, 11.76], [-6.31, 6.82, 12.46], [-4.51, 4.74, 13.23], [-4.51, 1.38, 13.92], [-4.49, 7.11, 14.04], [-6.33, 3.04, 14.07], [-4.52, 4.79, 15.61], [-6.23, 0.7, 15.61], [-6.29, 6.42, 15.83], [-6.3, 3.0, 16.49], [-4.5, 0.94, 17.49], [-4.43, 5.73, 18.21], [-4.45, 3.3, 17.98], [-6.27, 7.4, 18.04], [-0.91, 4.35, 7.66], [-2.71, 0.2, 7.69], [-2.71, 5.94, 7.56], [-2.71, 2.58, 8.22], [-0.9, 0.48, 9.13], [-0.89, 5.23, 9.8], [-0.91, 2.79, 10.06], [-2.7, 6.8, 10.08], [-0.9, 0.4, 11.58], [-2.71, 4.45, 11.64], [-2.7, 2.04, 11.76], [-2.7, 6.82, 12.46], [-0.9, 4.74, 13.23], [-0.89, 1.37, 13.9], [-0.92, 7.1, 14.04], [-2.69, 3.03, 14.07], [-0.89, 4.79, 15.66], [-2.7, 0.69, 15.61], [-2.7, 6.41, 15.87], [-2.65, 3.02, 16.51], [-0.88, 0.98, 17.4], [-0.87, 5.8, 18.05], [-0.86, 3.28, 18.06], [-2.66, 7.48, 18.02], [-8.12, 4.35, 7.66], [-9.92, 0.2, 7.69], [-9.92, 5.94, 7.56], [-9.92, 2.58, 8.22], [-8.11, 0.48, 9.13], [-8.11, 5.23, 9.8], [-8.12, 2.79, 10.06], [-9.91, 6.8, 10.08], [-8.11, 0.4, 11.58], [-9.92, 4.45, 11.64], [-9.91, 2.04, 11.76], [-9.92, 6.82, 12.46], [-8.11, 4.74, 13.23], [-8.11, 1.37, 13.96], [-8.11, 7.14, 14.06], [-9.91, 3.05, 14.07], [-8.13, 4.81, 15.62], [-10.0, 0.74, 15.56], [-9.92, 6.46, 15.84], [-9.85, 2.99, 16.55], [-8.01, 0.98, 18.24], [-8.1, 5.87, 17.94], [-8.03, 3.41, 18.03], [-9.89, 7.56, 17.96], [-8.36, 0.02, 30.84], [-0.26, 7.5, 30.83], [-8.38, 2.73, 30.81], [-6.8, 1.99, 28.72], [-9.51, 1.31, 28.71], [-9.51, 6.74, 28.7], [-10.64, 8.05, 26.61], [-7.94, 3.28, 26.6], [-7.95, 0.55, 26.58], [-9.07, 1.85, 24.49], [-9.08, 7.29, 24.48], [-6.38, 2.52, 24.47], [-7.5, 3.82, 22.38], [-7.51, 1.09, 22.37], [-10.22, 0.4, 22.35], [-8.64, 7.84, 20.26], [-5.94, 3.06, 20.25], [-8.66, 2.38, 20.24], [-0.25, 2.07, 30.84], [-2.96, 1.38, 30.83], [-0.26, 4.77, 30.81], [-9.5, 4.04, 28.72], [-1.39, 3.35, 28.71], [-1.4, 0.62, 28.7], [-2.52, 1.92, 26.61], [-10.64, 5.32, 26.6], [-10.65, 2.59, 26.58], [-0.96, 3.89, 24.49], [-0.96, 1.16, 24.48], [-9.09, 4.56, 24.47], [-10.21, 5.87, 22.38], [-10.22, 3.13, 22.37], [-2.11, 2.45, 22.35], [-0.53, 1.71, 20.26], [-8.65, 5.11, 20.25], [-0.54, 4.42, 20.24], [-2.95, 4.11, 30.84], [-5.66, 3.42, 30.83], [-2.97, 6.81, 30.81], [-1.39, 6.08, 28.72], [-4.1, 5.39, 28.71], [-4.1, 2.66, 28.7], [-5.23, 3.97, 26.61], [-2.53, 7.36, 26.6], [-2.54, 4.63, 26.58], [-3.66, 5.94, 24.49], [-3.67, 3.21, 24.48], [-0.97, 6.6, 24.47], [-2.1, 7.91, 22.38], [-2.1, 5.18, 22.37], [-4.81, 4.49, 22.35], [-3.23, 3.75, 20.26], [-0.54, 7.15, 20.25], [-3.25, 6.46, 20.24], [-5.66, 6.15, 30.84], [-8.37, 5.46, 30.83], [-5.67, 0.69, 30.81], [-4.09, 8.12, 28.72], [-6.8, 7.43, 28.71], [-6.81, 4.7, 28.7], [-7.93, 6.01, 26.61], [-5.24, 1.23, 26.6], [-5.24, 6.67, 26.58], [-6.37, 7.98, 24.49], [-6.37, 5.25, 24.48], [-3.68, 0.48, 24.47], [-4.8, 1.78, 22.38], [-4.81, 7.22, 22.37], [-7.52, 6.53, 22.35], [-5.94, 5.79, 20.26], [-3.24, 1.02, 20.25], [-5.95, 0.33, 20.24]], "relaxed_positions_A": [[-4.51, 4.35, 7.66], [-6.31, 0.2, 7.69], [-6.31, 5.94, 7.56], [-6.31, 2.58, 8.22], [-4.51, 0.48, 9.13], [-4.5, 5.23, 9.8], [-4.51, 2.79, 10.06], [-6.3, 6.8, 10.08], [-4.5, 0.4, 11.58], [-6.32, 4.45, 11.64], [-6.31, 2.04, 11.76], [-6.31, 6.82, 12.46], [-4.51, 4.74, 13.23], [-4.53, 1.39, 13.94], [-4.53, 7.15, 14.05], [-6.31, 3.04, 14.11], [-4.49, 4.83, 15.61], [-6.36, 0.68, 15.63], [-6.31, 6.42, 15.87], [-6.36, 2.99, 16.54], [-4.52, 0.91, 17.75], [-4.46, 5.82, 18.02], [-4.53, 3.36, 17.99], [-6.38, 7.43, 18.06], [-0.91, 4.35, 7.66], [-2.71, 0.2, 7.69], [-2.71, 5.94, 7.56], [-2.71, 2.58, 8.22], [-0.9, 0.48, 9.13], [-0.89, 5.23, 9.8], [-0.91, 2.79, 10.06], [-2.7, 6.8, 10.08], [-0.9, 0.4, 11.58], [-2.71, 4.45, 11.64], [-2.7, 2.04, 11.76], [-2.7, 6.82, 12.46], [-0.9, 4.74, 13.23], [-0.91, 1.38, 13.93], [-0.91, 7.14, 14.05], [-2.7, 3.03, 14.1], [-0.9, 4.78, 15.61], [-2.75, 0.68, 15.63], [-2.68, 6.42, 15.87], [-2.76, 3.01, 16.51], [-0.91, 1.03, 17.34], [-0.9, 5.74, 18.03], [-0.95, 3.34, 18.02], [-2.58, 7.45, 18.05], [-8.12, 4.35, 7.66], [-9.92, 0.2, 7.69], [-9.92, 5.94, 7.56], [-9.92, 2.58, 8.22], [-8.11, 0.48, 9.13], [-8.11, 5.23, 9.8], [-8.12, 2.79, 10.06], [-9.91, 6.8, 10.08], [-8.11, 0.4, 11.58], [-9.92, 4.45, 11.64], [-9.91, 2.04, 11.76], [-9.92, 6.82, 12.46], [-8.11, 4.74, 13.23], [-8.1, 1.39, 13.93], [-8.13, 7.14, 14.05], [-9.92, 3.04, 14.09], [-8.11, 4.8, 15.61], [-9.9, 0.7, 15.61], [-9.92, 6.42, 15.85], [-9.92, 3.03, 16.54], [-8.14, 0.96, 17.64], [-8.18, 5.83, 18.0], [-8.13, 3.38, 18.05], [-10.02, 7.48, 18.0], [-8.32, 0.01, 30.85], [-0.22, 7.48, 30.84], [-8.34, 2.71, 30.83], [-6.76, 1.98, 28.74], [-9.47, 1.29, 28.73], [-9.47, 6.72, 28.71], [-10.6, 8.03, 26.62], [-7.9, 3.26, 26.61], [-7.91, 0.53, 26.6], [-9.04, 1.83, 24.5], [-9.06, 7.28, 24.5], [-6.33, 2.49, 24.5], [-7.49, 3.76, 22.46], [-7.45, 1.04, 22.37], [-10.16, 0.4, 22.33], [-8.48, 7.77, 20.16], [-6.0, 3.17, 20.31], [-8.64, 2.26, 20.29], [-0.21, 2.05, 30.85], [-2.92, 1.36, 30.84], [-0.22, 4.75, 30.83], [-9.46, 4.02, 28.74], [-1.35, 3.33, 28.73], [-1.36, 0.6, 28.71], [-2.48, 1.91, 26.62], [-10.61, 5.3, 26.61], [-10.61, 2.57, 26.6], [-0.93, 3.88, 24.49], [-0.93, 1.16, 24.47], [-9.05, 4.54, 24.5], [-10.18, 5.84, 22.43], [-10.18, 3.1, 22.38], [-2.06, 2.46, 22.33], [-0.5, 1.66, 20.05], [-8.58, 5.03, 20.37], [-0.43, 4.4, 20.33], [-2.91, 4.09, 30.85], [-5.63, 3.4, 30.84], [-2.93, 6.8, 30.83], [-1.35, 6.06, 28.74], [-4.06, 5.37, 28.73], [-4.07, 2.64, 28.71], [-5.19, 3.95, 26.62], [-2.49, 7.34, 26.61], [-2.5, 4.61, 26.6], [-3.63, 5.94, 24.49], [-3.64, 3.21, 24.48], [-0.94, 6.6, 24.49], [-2.13, 7.93, 22.39], [-2.05, 5.18, 22.36], [-4.76, 4.53, 22.34], [-3.13, 3.8, 20.16], [-0.55, 7.14, 20.39], [-3.27, 6.48, 20.34], [-5.62, 6.13, 30.85], [-8.33, 5.44, 30.84], [-5.63, 0.67, 30.83], [-4.05, 8.1, 28.74], [-6.76, 7.41, 28.73], [-6.77, 4.68, 28.71], [-7.89, 5.99, 26.62], [-5.2, 1.22, 26.61], [-5.2, 6.65, 26.6], [-6.35, 7.95, 24.52], [-6.33, 5.22, 24.5], [-3.65, 0.49, 24.49], [-4.76, 1.82, 22.37], [-4.82, 7.24, 22.39], [-7.48, 6.5, 22.4], [-5.94, 5.87, 20.17], [-3.19, 1.1, 20.2], [-5.83, 0.48, 20.28]], "largest_force_eV_per_A": 0.066}, "run_times": ["structure search with the learned potential PET-MAD and D3 (144 atoms): 268 s on 16 vCPUs (AMD EPYC).", "r²SCAN+rVV10 relaxation of a slab in our DFT code, 3 runs (72 to 144 atoms): 54 to 2,203 s each on 16 vCPUs (AMD EPYC, Intel Xeon).", "r²SCAN+rVV10 single point of a slab in our DFT code (144 atoms): 535 s on 60 vCPUs (Intel Xeon).", "r²SCAN+rVV10 single point of a slab in our DFT code, 2 runs (72 atoms): 47 to 303 s each on 16 vCPUs (AMD EPYC, Intel Xeon)."]}